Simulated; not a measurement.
{"formula": "SrPdZn2", "space_group": "R-3m", "property": "relaxed structure and formation energy", "method": {"name": "r²SCAN", "program": "dft", "known_error": "On alloys and other crystals with few anions or none in our tests, it missed measured formation enthalpies by 0.05 eV per atom and volumes by 1.5% on average. Its competing phases and elements may have used any of our builds. Put on one zero, their energies agreed within 0.13 meV per atom in nine of ten, but about one magnetic run in fifty ended in another state."}, "notes": ["A learned potential took the relaxation's first steps, and DFT finished it. No distortion of lower symmetry was looked for, except any that an order of spins or orbitals brings, so the crystal may be unstable against one.", "The hull is built from a list of measured and predicted phases of these elements, in the same method. Most of those were relaxed by a learned potential and then loosely by DFT, which in a few left the potential's cell as it was.", "In our tests the cohesive energies of 22 transition metals missed by 0.4 eV per atom on average, and a compound carries its elements' errors in proportion.", "The states at the Fermi level are averaged over about 0.1 eV.", "The formation energy is relative to fcc Sr (ferromagnetic in r²SCAN, unlike the real metal; the moments lower that metal by about 8 meV per Sr atom), fcc Pd (ferromagnetic in r²SCAN, unlike the real metal; the moments lower that metal by about 10 meV per Pd atom) and hcp Zn."], "structure": {"cell": {"a": 4.372, "c": 16.145}, "sites": [["Sr", "3a", 0, 0, 0], ["Pd", "3b", 0, 0, 0.5], ["Zn", "6c", 0, 0, 0.1957]], "relaxed_in": "r²SCAN", "before_relaxation": {"source": "a calculated one from the Alexandria database", "space_group": "R-3m", "cell": {"a": 4.431, "c": 16.08}, "sites": [["Sr", "3a", 0, 0, 0], ["Pd", "3b", 0, 0, 0.5], ["Zn", "6c", 0, 0, 0.1982]]}}, "values": {"formation_energy_eV_per_atom": -0.474, "energy_above_hull_meV_per_atom": 17, "cohesive_energy_eV_per_atom": 2.68, "band_gap_eV": 0.0, "states_at_fermi_level_per_eV_per_atom": 0.45, "unenhanced_sommerfeld_coefficient_mJ_per_K2_per_mol_of_atoms": 1.06, "density_g_per_cm3": 6.05, "volume_Å3_per_atom": 22.27, "magnetic_order": "none", "dimensions_of_bonding": 3, "is_polar": false, "nearest_neighbours_Å": {"Pd–Zn": 2.57, "Sr–Zn": 3.16}, "neighbours": {"Sr": "8 Zn (2 at 3.16 and 6 at 3.36 Å) and 6 Pd at 3.69 Å", "Pd": "6 Zn at 2.57 Å and 6 Sr at 3.69 Å [icosahedron]", "Zn": "3 Pd at 2.57 Å, 3 Zn at 2.69 Å and 4 Sr (1 at 3.16 and 3 at 3.36 Å)"}, "lowest_mixture_of_other_formulas": [{"formula": "SrPdZn", "space_group": "P6_3/mmc", "share_of_atoms": 0.5, "formation_energy_eV_per_atom": -0.573, "structure_is_from": "Alexandria"}, {"formula": "SrZn5", "space_group": "Pnma", "share_of_atoms": 0.25, "formation_energy_eV_per_atom": -0.26, "structure_is_from": "the Materials Project"}, {"formula": "SrPd2Zn3", "space_group": "P6/mmm", "share_of_atoms": 0.25, "formation_energy_eV_per_atom": -0.558, "structure_is_from": "OQMD"}], "energy_above_that_mixture_meV_per_atom": 17}, "notes_on_the_results": {"notes": ["Another structure of this formula, one built by analogy with a form of SrMg₂Pd, in space group Cmcm, lies 4 meV per atom below the crystal, which counts as a tie, and its volume is about 4% smaller.", "No lower state came from starting with parallel spins."]}, "run_times": {"relaxation_and_ground_state": ["The learned potential PET-MAD, first guess at the structure, which DFT may not use (4 atoms): 15 s on 4 vCPUs (AMD EPYC).", "r²SCAN single point, 4 runs (4 atoms): from 6 s to 12 s (both of those: 432 k-points, spin-polarised, light settings) on 4 vCPUs, summing to 36 s.", "r²SCAN relaxation (4 atoms, 500 k-points, 5 steps): 14 s on 4 vCPUs (Intel Xeon).", "r²SCAN relaxation (4 atoms, 2,560 k-points, 5 steps): 12 s on 16 vCPUs (AMD EPYC).", "r²SCAN single point with band energies (4 atoms, 675 k-points, bands at 264 k-points): 29 s on 4 vCPUs (Intel Xeon).", "Together these used 9.5 vCPU-minutes."]}}